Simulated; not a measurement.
{"formula": "Ag2MgSnS4", "space_group": "P-42m", "property": "point defect", "of": {"defect": "Nd on Ag's site"}, "method": {"name": "HSE06 supercell at one k-point, with the atoms held where r²SCAN left them after a search in PBEsol, and corrected for its size, with the 4f electrons of Nd held in the core, as many as Nd³⁺ has", "program": "VASP 6.6.1, with our DFT code for the band gap and the permittivities, and pydefect 0.10.1 for the correction", "known_error": "This sort of defect wasn't checked systematically, but donors' levels deeper than 0.1 eV were 0.3 eV from measured ones on average, and anion vacancies' 0.5 eV; any level at which the 4f shell of Nd gains or loses an electron is missing, and so is any charge that needs one."}, "notes": ["Charges from +2 to 0 were calculated, in a supercell of 48 atoms whose images lie 10.0 Å apart. There, at one mean-value k-point, away from Γ, VASP relaxed 13 defect structures with PBEsol, and then, with r²SCAN, the best at each charge that the defect held. A relaxation stops, often at its first step in the second functional, once it is predicted to gain under 4 meV more in the first or 8 meV in the second, and that gain is counted. One that runs out of steps may have up to 50 meV left. The size correction (after Kumagai and Oba) uses a static permittivity of 8.3 to 8.6 by axis.", "Only the nearest neighbours are listed, so longer bonds may be left out.", "The remaining notes are on the crystal's structure and ground state.", "r²SCAN puts Cu's and Ag's filled d levels too high, so such a compound's gap is typically 0.6 to 1.1 eV too narrow, and can close."], "caution": "Some of these results are doubtful; see the notes after them.", "values": {"host_band_gap_eV": 1.59, "stable_charges": [2, 0], "further_charges_may_be_stable": true, "transition_levels": [{"charges": "+2/0", "above_valence_band_eV": 0.9, "below_conduction_band_eV": 0.7}]}, "structure": {"cell": {"a": 5.65, "c": 5.98}, "sites": [["Ag", "2e", 0.5, 0, 0], ["Mg", "1b", 0.5, 0.5, 0.5], ["Sn", "1c", 0, 0, 0.5], ["S", "4n", 0.2471, 0.2471, 0.2653]], "relaxed_in": "r²SCAN", "starting_structure": "a calculated one, made by putting other elements into a structure from the Materials Project or the Crystallography Open Database and relaxing it with the learned potential PET-OMat"}, "ground_state": {"method": "r²SCAN", "program": "our DFT code", "energy_above_hull_meV_per_atom": 22, "magnetic_order": "none"}, "notes_on_the_results": {"notes": ["VASP then ran HSE06 on four of the defect's structures and on the perfect cell, with the atoms held. Those are the states that were stable in r²SCAN or might become so, and the hybrid hasn't tested any other charge. The valence-band top is the perfect cell's highest level, moved by r²SCAN's step from its k-point to the true top, and the gap of 1.6 eV is HSE06's by our DFT code. These values leave out spin–orbit coupling, which narrows the ground state's gap by 0.02 eV.", "As the Fermi level rises through the gap, the defect's charge goes from +2 to 0. (+2/0) lies 0.90 eV above the valence-band top and 0.70 eV below the conduction-band bottom. It takes more than one electron at once (negative U), and there the charge +1 lies 0.45 eV higher. No negative state was found to be stable in the gap.", "Counting from the valence-band top, the study from r²SCAN's energies, in the same gap, has (+2/0) at 0.85 eV.", "At a charge of +2, it has 4 S at 2.72 Å, where Ag had 4 S at 2.55 Å. At a charge of 0, it has 5 S at 2.74 to 2.78 Å, where Ag had 4 S at 2.55 Å, and lies 0.5 Å off the site, and one S atom has moved 1.6 Å towards the defect's site.", "The 4f electrons of Nd are held in the core, so any band edge, level or trapping that they would bring is left out. No run was made at a negative charge, since the search stops where PBEsol shows no level of the defect's own for more electrons, so such a state isn't ruled out.", "The remaining notes are on the crystal's structure and ground state.", "Another structure of this formula, one from Alexandria in space group I-4, lies 17 meV per atom below the crystal."]}, "run_times": {"this_property": ["Our DFT code, r²SCAN single point (8 atoms, 48 k-points): 9 s on 4 vCPUs (Intel Xeon).", "Our DFT code, HSE06 single point with band energies (8 atoms, 5×5×5 k-mesh, bands at 3 k-points): 49 s on 16 vCPUs (AMD EPYC).", "Our DFT code, r²SCAN single point with band energies (8 atoms, 5×5×5 k-mesh, bands at 4 k-points): 13 s on 4 vCPUs (Intel Xeon).", "Our DFT code, r²SCAN DFPT Γ-point phonons, permittivity and Born charges with their ground state (8 atoms, 128 k-points, further k-points of its own for the field's response): 35 s on 16 vCPUs (AMD EPYC).", "pydefect, finite-size charge corrections, 15 runs: 2 to 4 s each on 4 vCPUs, summing to 39 s.", "Its runs, timed or not, include those on the perfect crystal, and the semilocal search for the defect's structures."]}}